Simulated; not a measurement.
{"formula": "C10H16Cl2N4O8", "space_group": "P-1", "property": "orbital make-up of the electronic states", "method": {"name": "r²SCAN+rVV10, with Löwdin's projections of the states", "program": "our DFT code", "known_error": "In our tests on 61 crystals, our DFT code and VASP agreed within 0.05 eV on a centre and 1 point on a share nine times in ten, but another choice of orbitals often changes a share by 10 to 60% of itself, and typically moves a centre by 0.1 eV, or by 0.3 for an early metal's d and 0.7 for a metal's p."}, "notes": ["Our DFT code projects the states on free atoms' orbitals, made orthogonal by Löwdin's method, and our own script averages over energy, so counts and shares are approximate.", "A shell's centre is the mean energy of the middle 80% of its filled states, over all its element's atoms, and its marks are the means around their 10% and 90% points. Its count includes its share of the bonds, so a formally empty shell has one too.", "Energies are from the valence-band top, and states are counted down to −12 eV. A shell may have gaps between its marks, so its centre is a mean and needn't be a level. Weight in a distant band can pull a mark far out, and the centre too.", "The shares of the highest filled and the lowest empty state are means over any states that are degenerate with them. Those within 0.3 eV can differ, since a flatter band nearby can outweigh that state.", "The rest of the states lies in shells that aren't named, such as most elements' outer s, or in no orbital, as between the atoms.", "The remaining notes are on the crystal's structure and ground state.", "In a crystal of molecules, the gap in r²SCAN+rVV10 was typically 35 to 45% narrower than by G₀W₀ in our tests."], "caution": "Some of these results are doubtful; see the notes after them.", "structure": {"cell": {"a": 5.174, "b": 7.522, "c": 9.574, "alpha": 94.16, "beta": 96.5, "gamma": 96.8}, "sites": [["C", "2i", 0.015, 0.2182, 0.4387], ["C", "2i", 0.1101, 0.2492, 0.0715], ["C", "2i", 0.1301, 0.0608, 0.0091], ["C", "2i", 0.1386, 0.1722, 0.326], ["C", "2i", 0.1578, 0.6547, 0.7444], ["H", "2i", -0.0339, 0.3113, 0.0059], ["H", "2i", 0.0425, 0.1854, 0.5464], ["H", "2i", 0.2021, 0.0765, 0.9071], ["H", "2i", 0.2784, 0.0004, 0.0743], ["H", "2i", 0.2719, 0.5723, 0.8081], ["H", "2i", 0.2925, 0.0889, 0.3168], ["H", "2i", 0.2975, 0.3339, 0.0786], ["H", "2i", 0.292, 0.6185, 0.5473], ["O", "2i", 0.1264, 0.7354, 0.2482], ["O", "2i", 0.4406, 0.1193, 0.686], ["O", "2i", 0.4442, 0.5808, 0.3685], ["O", "2i", 0.4743, 0.6427, 0.1317], ["N", "2i", 0.0271, 0.2524, 0.2132], ["N", "2i", 0.1677, 0.6745, 0.6079], ["Cl", "2i", 0.401, 0.7112, 0.2651]], "relaxed_in": "r²SCAN+rVV10", "starting_structure": "a measured one from the Crystallography Open Database"}, "values": {"filled_shells": {"C 2p": {"electrons_per_atom": 2.8, "centre_eV": -4.63, "lower_mark_eV": -9.2, "upper_mark_eV": -0.6}, "H 1s": {"electrons_per_atom": 0.7, "centre_eV": -5.72, "lower_mark_eV": -10.0, "upper_mark_eV": -2.1}, "O 2p": {"electrons_per_atom": 4.7, "centre_eV": -3.05, "lower_mark_eV": -7.7, "upper_mark_eV": -0.7}, "N 2p": {"electrons_per_atom": 3.4, "centre_eV": -6.0, "lower_mark_eV": -10.6, "upper_mark_eV": -1.6}, "Cl 3p": {"electrons_per_atom": 1.4, "centre_eV": -7.57, "lower_mark_eV": -7.9, "upper_mark_eV": -6.0}}, "shares_within_0.3_eV_of_the_valence_band_top_percent": {"C 2p": 83, "O 2p": 13, "N 2p": 4, "the rest": 1}, "shares_within_0.3_eV_of_the_conduction_band_bottom_percent": {"C 2p": 54, "N 2p": 36, "H 1s": 2, "O 2p": 1, "the rest": 7}, "shares_of_the_highest_filled_state_percent": {"C 2p": 89, "O 2p": 6, "N 2p": 4, "the rest": 1}, "shares_of_the_lowest_empty_state_percent": {"C 2p": 54, "N 2p": 35, "H 1s": 3, "O 2p": 1, "the rest": 7}}, "ground_state": {"method": "r²SCAN+rVV10", "program": "our DFT code", "energy_above_hull_meV_per_atom": 593, "magnetic_order": "none"}, "notes_on_the_results": {"notes": ["What a shell has below the lowest energy that is counted, as in the 2s bands of N, O and F, is left out, so its count can be short. That limit may run through a band here, so the marks and centres of N 2p may depend on it.", "The remaining notes are on the crystal's structure and ground state.", "Its volume ends 9% smaller and its cell's a ends 7% shorter than in the measured structure from which it began. The calculation leaves out thermal and zero-point expansion."]}, "run_times": {"this_property": ["Our DFT code, r²SCAN+rVV10 single point with density of states (40 atoms, 60 k-points, 528-point k-mesh for the density of states): 75 s on 16 vCPUs (AMD EPYC)."]}}